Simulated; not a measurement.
{"formula": "Sc2Co2Si", "space_group": "C2/c", "property": "magnetic ground state among collinear orders", "method": {"name": "r²SCAN", "program": "dft", "known_error": "On metals of V to Ni other than oxides and halides in our tests, it told rightly whether a magnet has a net moment or is an antiferromagnet in 82 of 96, made strong magnets' net moments 14% too large on average, and gave moments to 13 of 22 that have no magnetic order. Its competing phases and elements may have used any of our builds. Put on one zero, their energies agreed within 0.13 meV per atom in nine of ten, but about one magnetic run in fifty ended in another state."}, "notes": ["The moments are spins alone, and a site's is that within a sphere whose radius is about 0.4 of its atom's shortest bond.", "r²SCAN puts the magnetic metals Cr, Fe and Co too low in energy beside many of their compounds, so one that has been made can seem unstable, most of all where that element is among its competing phases.", "Plain r²SCAN's moments in the antiferromagnetic metals that we tested were about right where the measured ones are large, but 1 to 2 μB too high where those are about 2 μB or less. Plain r²SCAN also gives moments, small or large, to many metals that have no magnetic order."], "caution": "Some of these results are doubtful; see the notes after them.", "structure": {"cell": {"a": 8.654, "b": 5.052, "c": 7.147, "beta": 103.69}, "sites": [["Sc", "8f", 0.148, 0.1468, 0.1471], ["Co", "8f", 0.1365, 0.3585, 0.5029], ["Si", "4e", 0, 0.6315, 0.25]], "relaxed_in": "r²SCAN", "starting_structure": "a calculated one from the Alexandria database"}, "values": {"magnetic_order": "antiferromagnetic", "kind_of_order_is_decided_in_this_method": true, "net_moment_μB_per_formula_unit": 0.0, "site_moments_μB": {"Sc": [0.11, -0.11], "Co": [0.8, -0.8]}, "list_of_orders": [{"order": "the ground state's order (spins opposed in none of the Co–Co pairs at 2.76 Å, all at 3.87 Å and none at 4.27 Å)", "energy_meV_per_magnetic_atom": -21}, {"order": "spins opposed in all of the Co–Co pairs at 2.76 Å, 1/3 at 3.87 Å and all at 4.27 Å", "energy_meV_per_magnetic_atom": -9.8}, {"order": "spins opposed in all of the Co–Co pairs at 2.76 Å, 2/3 at 3.87 Å and all at 4.27 Å", "energy_meV_per_magnetic_atom": -6.2}, {"order": "parallel spins", "energy_meV_per_magnetic_atom": 0}]}, "ground_state": {"method": "r²SCAN", "program": "dft", "energy_above_hull_meV_per_atom": 80}, "notes_on_the_results": {"notes": ["By their coarse meshes of k-points, the list's energies can be several meV off.", "Spins are parallel out to 2.75 Å, and opposed in all of the Co–Co pairs at 3.82 Å and in all at 3.85 Å. The spins form alternating (001) layers, 3.5 Å apart.", "This is the lowest state found from 11 collinear starts. The list's distances and energies, per Co, are from rougher runs with fewer k-points, on the structure relaxed from parallel spins. With the two compared states relaxed and with the full k-points, this state lies 24 meV per Co below parallel spins. The list leaves out further states, from +10.1 up."]}}